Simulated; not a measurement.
{"material": "amorphous Ni₅₀W₅₀", "nominal_atomic_percent": {"Ni": 50.0, "W": 50.0}, "how_its_cells_were_made": "The learned potential PET-MAD-S 1.6 cooled 6 melts of about 100 atoms (starting temperature 2100 to 2600 K) at 16 to 20 K/ps, with its pressure corrected to DFT's, to 45% of their starting temperature, and then to 300 K in a few ps. VASP, in r²SCAN at one k-point, without spin, then relaxed each glass's atoms and volume at 0 K. So fast a quench leaves more disorder than a real glass has, and the composition may really crystallise or unmix.", "cell": "Number 2 of 6. One cell's values scatter about the glass's.", "atoms_in_the_cell": {"Ni": 50, "W": 50}, "structure": {"method": "A learned potential's quench, relaxed in r²SCAN by VASP.", "cubic_cell_side_angstrom": 10.996, "positions_angstrom": {"Ni": [[8.32, 7.04, 8.24], [7.11, 2.64, 7.84], [3.17, 1.39, 0.28], [7.56, 0.31, 1.49], [8.79, 6.74, 5.74], [4.62, 6.51, 4.37], [3.1, 7.87, 1.73], [3.27, 2.36, 6.38], [3.04, 0.85, 2.8], [3.28, 6.27, 10.93], [9.73, 6.64, 1.02], [7.86, 8.89, 6.52], [3.65, 6.68, 6.63], [1.84, 2.12, 4.51], [9.43, 3.61, 3.39], [4.99, 8.66, 6.14], [2.24, 9.55, 3.37], [5.42, 5.11, 0.37], [2.0, 10.91, 9.9], [9.09, 0.41, 10.66], [3.26, 10.83, 7.51], [10.93, 10.04, 10.65], [6.84, 2.97, 0.31], [3.77, 8.65, 8.28], [0.08, 1.99, 2.79], [0.98, 3.43, 6.61], [6.96, 2.87, 3.0], [8.03, 3.08, 5.36], [0.96, 5.72, 10.04], [5.94, 4.54, 5.11], [7.84, 4.85, 6.95], [1.6, 10.64, 1.31], [10.38, 5.54, 7.67], [10.22, 10.37, 6.12], [5.92, 5.08, 2.78], [10.08, 10.94, 1.94], [1.31, 0.7, 6.4], [7.89, 7.16, 2.33], [6.71, 10.19, 4.86], [6.49, 9.64, 0.1], [6.79, 9.38, 2.55], [9.49, 3.15, 7.46], [2.09, 2.88, 2.01], [5.59, 0.96, 0.46], [4.95, 1.49, 7.79], [7.93, 5.27, 4.01], [0.29, 8.51, 4.7], [5.9, 10.53, 7.12], [4.62, 8.25, 10.55], [9.97, 4.64, 5.49]], "W": [[2.13, 7.08, 3.83], [5.05, 4.0, 7.24], [10.17, 6.39, 3.56], [3.73, 0.13, 5.13], [10.69, 4.11, 1.09], [10.43, 7.77, 9.85], [8.54, 0.85, 3.93], [9.42, 5.35, 9.87], [4.5, 10.71, 9.65], [6.96, 0.72, 9.37], [8.98, 2.19, 1.48], [2.97, 4.67, 5.29], [8.92, 2.81, 9.94], [4.15, 10.08, 1.31], [5.48, 7.33, 1.72], [4.67, 2.99, 1.48], [8.81, 9.06, 0.91], [0.24, 8.62, 1.98], [1.17, 6.22, 1.42], [4.8, 6.28, 8.98], [2.38, 8.87, 6.05], [0.91, 4.31, 3.66], [0.49, 10.96, 4.04], [4.54, 8.99, 3.73], [2.67, 4.61, 8.19], [7.96, 4.85, 1.31], [8.16, 0.63, 6.67], [5.62, 0.61, 3.09], [10.34, 8.04, 7.01], [6.35, 8.72, 8.7], [2.43, 1.95, 8.68], [4.23, 2.88, 3.96], [4.79, 2.98, 9.75], [6.86, 7.61, 4.43], [6.0, 1.77, 5.47], [7.34, 7.08, 10.68], [6.92, 4.74, 9.35], [6.21, 6.64, 6.86], [0.96, 6.17, 5.93], [2.0, 8.51, 10.58], [3.47, 5.21, 2.42], [1.74, 7.16, 8.29], [10.33, 2.06, 5.39], [0.52, 1.61, 0.11], [0.35, 3.57, 9.12], [2.54, 3.9, 10.88], [0.93, 9.76, 8.13], [9.05, 9.12, 3.87], [10.49, 0.97, 8.51], [8.95, 9.74, 8.71]]}}, "density": {"method": "The volume that VASP's r²SCAN gave after the learned potential's quench.", "known_error": "Against 31 measured amorphous metals it was 3% high on average, and its root-mean-square error in a change was 9%.", "g_per_cm3": 15.1}, "resistivity": {"method": "Calculated by the Kubo–Greenwood formula, in r²SCAN without spin, by our plane-wave PAW DFT code, at 500 eV on a shifted 3×3×3 mesh. The formula's delta function is broadened to a half-width of 0.1 eV at 1/e of its height. The conductivity is averaged over the axes. The structure is VASP's relaxed one, with no thermal motion, so the temperature enters only by the Fermi function. Spin–orbit coupling, localisation beyond the cell, and a real sample's impurities, voids and surfaces are left out.", "known_error": "It narrowly missed our bar on 93 measured amorphous metals with under 40% of Mn, Fe and Co. It was about 10% low on average, and the root-mean-square error of the logarithm was 26% (32% among films), against 53% for one constant. By a split made afterwards, the 71 that are based on transition metals give 21% against 28%, with 83% of clearly different pairs in the right order, where our bar is 85%. All ten that measure over 300 µΩ cm came out at 0.4 to 0.7 of that. Only one of the 93 held nitrogen, and none was a boride or phosphide of an early transition metal.", "cautions": ["Some of these results are doubtful; see the notes after them."], "at_300_k_microohm_cm": 134.0, "at_other_broadenings_microohm_cm": {"0.05 eV": 137.0, "0.2 eV": 131.0, "0.4 eV": 129.0}, "notes_on_the_results": {"cautions": ["In this cell, the program found no broadening at which the conductivity is level at 300 K.", "Among the checked alloys that were calculated at 100 to 200 µΩ cm, one constant did as well as this method (22%), so a small difference from another such alloy may not be real."]}}, "density_of_states": {"method": "Our sums over the same levels, in r²SCAN without spin, by our plane-wave PAW DFT code, each broadened by exp(−x²/s²) with s = 0.15 eV, and counting both spins.", "known_error": "It wasn't checked against measurements. A measured Sommerfeld coefficient is larger than the bare one, by the electrons' coupling to vibrations and spins.", "at_the_fermi_level_per_ev_and_atom": 0.86}, "run_times": ["r²SCAN ground state and Kubo–Greenwood sums in our DFT code (100 atoms): 279 s on 16 vCPUs (AMD EPYC)."]}